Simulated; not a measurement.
{"formula": "Mg2NbN3", "space_group": "C2/m", "property": "refractive index and optical absorption", "method": {"name": "r²SCAN by independent particles, moved to HSE06's gap, without excitons, local fields, phonons or spin–orbit coupling", "program": "dft", "known_error": "In our tests on 54 crystals with direct gaps over 1.2 eV, it missed the refractive index measured below the gap by 3% on average, while Abbe numbers were about a quarter too high, and absorption near the edge was often only half the measured."}, "notes": ["The onsets share the error of HSE06's gap. In our tests on 150 semiconductors to which it gave 1 to 4 eV, HSE06 missed the measured gap by 0.3 eV on average, and was up to about 1 eV too narrow in ionic ones.", "Coordinates of k are in the reciprocal axes of the conventional cell.", "The remaining notes are on the crystal's structure and ground state.", "The gap in r²SCAN is typically 20 to 30% too narrow, by our tests."], "structure": {"cell": {"a": 5.356, "b": 9.261, "c": 5.347, "beta": 109.67}, "sites": [["Mg", "2a", 0, 0, 0], ["Mg", "2d", 0, 0.5, 0.5], ["Mg", "4g", 0, 0.3368, 0], ["Nb", "4h", 0, 0.1682, 0.5], ["N", "4i", 0.2322, 0, 0.7388], ["N", "8j", 0.2484, 0.1738, 0.2666]], "relaxed_in": "r²SCAN", "starting_structure": "a calculated one from the Materials Project"}, "values": {"refractive_index_at_long_wavelengths": 2.83, "electronic_permittivity": 7.99, "refractive_index_at_589_nm": 3.11, "refractive_index_at_589_nm_by_polarisation": {"nearly perpendicular to the ab plane": 2.93, "along b": 3.19, "at 6° from a": 3.21}, "birefringence_at_long_wavelengths": 0.224, "birefringence_at_589_nm": 0.281, "abbe_number": null, "onset_of_direct_absorption_at_1_per_μm_eV": 2.78, "onset_above_band_gap_eV": 1.0, "onset_of_direct_absorption_at_10_per_μm_eV": 3.12, "direct_absorption_at_589_nm_per_μm": 0, "efficiency_of_an_ideal_solar_cell_0.5_μm_thick_by_direct_absorption_percent": 5.5}, "ground_state": {"method": "r²SCAN", "program": "dft", "energy_above_hull_meV_per_atom": 17, "magnetic_order": "none"}, "notes_on_the_results": {"notes": ["Every transition is moved up by 0.61 eV, which makes the least direct gap 2.17 eV, as in HSE06. The band gap in HSE06 is 1.78 eV, and without phonons nothing is absorbed between the two.", "The transition across r²SCAN's least direct gap, at the zone-boundary point k = (0, 1, 0), is forbidden or nearly so: its Kane energy 2|p|²/m is under 0.01 eV. The first transition at that point whose mean Kane energy is 1 eV or more lies 1.03 eV higher.", "Direct absorption that is under 1 per μm, but can still matter in a thick piece, begins at the least direct gap of 2.17 eV.", "Some polarisation reaches 1 per μm at 2.63 eV, and at 2.92 eV all of them do, a spread of 0.29 eV. The first polarisation lies perpendicular to the ab plane and the last along b, 90° apart.", "Up to 9 eV, the mean ε₂, smoothed by 0.1 eV, has peaks of 15 at 3.6 eV and 9.8 at 8.2 eV.", "The mean index rises by 0.3154 from 656 to 486 nm, for an Abbe number of 6.7, which doesn't count, since the crystal absorbs at or near those wavelengths.", "Sunlight (AM1.5G) offers 20.2 mA/cm² above the band gap of 1.78 eV, of which a film 500 nm thick on a mirror, with no reflection at its front, absorbs 4.2 by direct transitions. With only the radiative loss of a perfect absorber with that gap, a film's efficiency would be 5.5%. With so indirect a gap a real film also absorbs with a phonon's help, as silicon does, and could be far more efficient.", "The remaining notes are on the crystal's structure and ground state.", "The crystal lies 17 meV per atom above another structure of this formula, one from the Materials Project in space group C2/c."]}, "run_times": {"this_property": ["HSE06 single point with band energies (12 atoms, 5×5×5 k-mesh, bands at 3 k-points): 24 s on 16 vCPUs (AMD EPYC).", "r²SCAN single point with independent-particle optics, 2 runs (12 atoms, 135 k-points): 15 s (1 k-point for the optics, 27 empty bands) and 4.2 min (41 empty bands, k·p interpolation between the k-points) on 4 vCPUs (AMD EPYC).", "Together these used 24 vCPU-minutes."]}}